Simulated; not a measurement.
{"formula": "Ni9IrGa2", "space_group": "P4/mmm", "property": "orbital make-up of the electronic states", "method": {"name": "r²SCAN, with Löwdin's projections of the states", "program": "our DFT code", "known_error": "In our tests on 61 crystals, our DFT code and VASP agreed within 0.05 eV on a centre and 1 point on a share nine times in ten, but another choice of orbitals often changes a share by 10 to 60% of itself, and typically moves a centre by 0.1 eV, or by 0.3 for an early metal's d and 0.7 for a metal's p."}, "notes": ["Our DFT code projects the states on free atoms' orbitals, made orthogonal by Löwdin's method, and our own script averages over energy, so counts and shares are approximate.", "A shell's centre is the mean energy of the middle 80% of its filled states, over all its element's atoms, and its marks are the means around their 10% and 90% points. Its count includes its share of the bonds, so a formally empty shell has one too.", "Energies are from the Fermi level, and states are counted down to −12 eV, or −17 for Ga 4s and Ga 4p. A shell may have gaps between its marks, so its centre is a mean and needn't be a level. Weight in a distant band can pull a mark far out, and the centre too.", "Densities of states are of both spins, and are converged to about 5%, except beside narrow peaks and in dips. Those at the Fermi level are averaged over about 0.1 eV, so beside a steep edge they take in its tail.", "The rest of the states lies in shells that aren't named, such as most elements' outer s, or in no orbital, as between the atoms. Most metals' empty p shells aren't projected on, so their neighbours' counts and shares take in part of that weight.", "These states are calculated without spin–orbit coupling, which would split Ir 5d.", "The remaining notes are on the crystal's structure and ground state.", "The magnetic orders were compared without spin–orbit coupling, which is strong on Ir, and can change which is lowest.", "r²SCAN can give a metal moments that are too large, or that the real one lacks, and can choose the wrong order."], "values": {"filled_shells": {"Ni 3d": {"electrons_per_atom": 8.8, "centre_eV": -2.18, "lower_mark_eV": -4.2, "upper_mark_eV": -0.8}, "Ir 5d": {"electrons_per_atom": 8.1, "centre_eV": -3.68, "lower_mark_eV": -5.8, "upper_mark_eV": -0.7}, "Ga 4s": {"electrons_per_atom": 1.3, "centre_eV": -7.69, "lower_mark_eV": -10.0, "upper_mark_eV": -2.9}, "Ga 4p": {"electrons_per_atom": 2.6, "centre_eV": -4.41, "lower_mark_eV": -7.5, "upper_mark_eV": -1.7}}, "states_at_the_fermi_level_per_eV_per_atom": 0.91, "mean_states_per_eV_per_atom_in_ranges_from_the_fermi_level": {"−1.5 to 0 eV": 1.64, "−0.3 to 0 eV": 0.73, "0 to 0.3 eV": 0.87, "0 to 1.5 eV": 0.57}, "shares_at_the_fermi_level_percent": {"Ni 3d": 81, "Ir 5d": 10, "Ga 4p": 3, "Ga 4s": 1, "the rest": 5}, "states_at_the_fermi_level_per_eV_per_atom_of_its_element": {"Ni 3d": 0.98, "Ir 5d": 1.05, "Ga 4s": 0.047, "Ga 4p": 0.19}}, "structure": {"cell": {"a": 3.568, "c": 10.627}, "sites": [["Ni", "1a", 0, 0, 0], ["Ni", "2e", 0, 0.5, 0.5], ["Ni", "2g", 0, 0, 0.3343], ["Ni", "4i", 0, 0.5, 0.1687], ["Ir", "1c", 0.5, 0.5, 0], ["Ga", "2h", 0.5, 0.5, 0.3367]], "relaxed_in": "r²SCAN", "starting_structure": "a calculated one from the Alexandria database"}, "ground_state": {"method": "r²SCAN", "program": "our DFT code", "energy_above_hull_meV_per_atom": 17, "magnetic_order": "ferromagnetic"}, "notes_on_the_results": {"notes": ["Within 1.5 eV of the Fermi level the density of states, per eV and atom and averaged over about 0.1 eV, is highest (2.58) at −1.10 eV. Within 1.5 eV of the Fermi level it is lowest (0.33) at the upper end of that range."]}, "run_times": {"this_property": ["Our DFT code, r²SCAN single point with density of states (12 atoms, 400 k-points, 2,268-point k-mesh for the density of states, spin-polarised): 49 s on 16 vCPUs (AMD EPYC)."]}}